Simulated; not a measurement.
{"formula": "BaSc2Si3O10", "space_group": "P2_1/m", "property": "point defect", "of": {"defect": "N on O's site", "site": ["O", "4f", 0.4587, 0.1424, 0.1686]}, "method": {"name": "r²SCAN supercell at one k-point, searched from several starting structures in PBEsol, relaxed in VASP, given its energies by single points in our DFT code, corrected for its size, and set against HSE06's band edges", "program": "VASP 6.6.1 for the supercells' structures, with our DFT code for their energies, our DFT code for the band edges and the permittivity, and pydefect 0.10.1 for the correction", "known_error": "Twenty-four acceptors' levels were 0.26 eV from measured ones on average, and mostly too deep; formation energies were 0.5 eV off for Schottky and Frenkel pairs, nearly all in halides, and a like calculation of neutral oxygen vacancies was 0.8 eV off. All those tests but the oxygen vacancies' had VASP's energies for the supercells, and not our DFT code's. The cells weren't relaxed again in our DFT code, which would usually change the energies only slightly. A capture's relaxation and emission peak are more sensitive to that."}, "notes": ["Charges from +1 to −1 were calculated, in a supercell of 96 atoms whose images lie 9.6 Å apart. There, at one mean-value k-point, away from Γ, VASP relaxed ten defect structures with PBEsol, and then, with r²SCAN, the best at each charge that the defect held. A relaxation stops, often at its first step in the second functional, once it is predicted to gain under 4 meV more in the first or 8 meV in the second, and that gain is counted. One that runs out of steps may have up to 50 meV left. The size correction (after Kumagai and Oba) uses a static permittivity of 9.6 to 10.5 by axis. Of three sites it is on the one that is lowest at a charge of −1, by 0.25 and 0.68 eV in PBEsol. Its other charges were started only there, and on another site its levels may differ. Of the six sites that O has, only three were calculated.", "The remaining notes are on the crystal's structure and ground state.", "The gap in r²SCAN is typically 20 to 30% too narrow, by our tests."], "caution": "Some of these results are doubtful; see the notes after them.", "values": {"host_band_gap_eV": 6.84, "stable_charges": [0, -1], "further_charges_may_be_stable": true, "transition_levels": [{"charges": "0/-1", "above_valence_band_eV": 2.51, "below_conduction_band_eV": 4.33}], "formation_energy_with_fermi_level_at_valence_band_top_eV": {"0": 2.37, "-1": 4.88}, "formation_energy_with_fermi_level_in_mid_gap_eV": 1.46, "growth_for_these_energies": {"favours_the_defect": "most", "chemical_potentials_from_elements_at_0_K_eV": {"N": -1.03, "O": -3.85}, "in_equilibrium_with": ["N₂ gas at 1000 K and 1 bar", "solid Sc₂O₃ from the Materials Project", "solid Si₂ON₂ from the Materials Project", "solid Ba₃Si₆O₉N₄ from the Materials Project"]}, "unpaired_electrons": {"0": 1, "-1": 0}, "capture_of_a_carrier": {"charge_before": 0, "captures": "electron", "zero_phonon_line_eV": 4.33, "relaxation_energy_eV": 1.33, "mean_phonon_energy_meV": 84, "huang_rhys_factor": null, "classical_barrier_to_nonradiative_capture_eV": null, "emission_peak_if_radiative_eV": 3.0, "emission_width_at_300_K_eV": 0.82}}, "structure": {"cell": {"a": 5.281, "b": 11.948, "c": 6.602, "beta": 107.19}, "sites": [["Ba", "2e", 0.2396, 0.25, 0.4758], ["Sc", "4f", 0.1518, 0.6018, 0.1777], ["Si", "2e", 0.427, 0.25, 0.0121], ["Si", "4f", 0.3028, 0.5537, 0.7104], ["O", "2e", 0.1238, 0.25, 0.8614], ["O", "2e", 0.6539, 0.25, 0.8928], ["O", "4f", 0.102, 0.5424, 0.8577], ["O", "4f", 0.1482, 0.6116, 0.4865], ["O", "4f", 0.4566, 0.0608, 0.6989], ["O", "4f", 0.4587, 0.1424, 0.1686]], "relaxed_in": "r²SCAN", "starting_structure": "a measured one from the Crystallography Open Database"}, "ground_state": {"method": "r²SCAN", "program": "our DFT code", "energy_above_hull_meV_per_atom": 0, "magnetic_order": "none"}, "notes_on_the_results": {"notes": ["Aligned by the mean electrostatic potential, HSE06's valence-band top lies 0.78 eV below r²SCAN's, and its conduction-band bottom 0.59 eV above r²SCAN's, whose gap is 5.46 eV with the supercell's settings. Unless it is said below, a deep level stays put while those edges move, so its depth changes by that edge's shift.", "The formation energies and levels are from single points in our DFT code with r²SCAN, at the same k-point, on the structures that VASP relaxed: the perfect cell's and the defect's at charges of +1, 0 and −1. The elements' energies are our DFT code's too, as the chemical potentials are. The structures, the spins, the orbitals that decide which states count and the relaxation that follows a capture are VASP's. So are r²SCAN's own gap and band edges above, and the energy by which the perfect crystal traps a carrier, which therefore compares only roughly with the energies here.", "At a charge of −1, it has 2 Si at 1.65 Å, where O had 2 Si at 1.63 to 1.66 Å. At a charge of 0, with one unpaired electron and 70% of the atoms' spin on one N, it has 2 Si at 1.71 Å, where O had 2 Si at 1.63 to 1.66 Å. At a charge of +1, it has 2 Si at 1.72 Å, where O had 2 Si at 1.63 to 1.66 Å.", "At a charge of 0 the defect can capture an electron from the conduction-band bottom, which frees 4.33 eV. The atoms then move, by 2.2 amu^½ Å in mass-weighted distance, and give 1.33 eV to phonons, so the emission peaks at 3.00 eV. Of that relaxation, 0.39 eV is the correction for the cell's size, mostly for the ions' polarisation beyond it. The motion and its forces are only those within the cell. By the forces that set off that motion, the phonons' mean energy is 84 meV. That makes the band 0.78 eV wide at half its height in the cold, and 0.82 eV at 300 K. The classical barrier to capture and the Huang–Rhys factor are too sensitive to the small forces that were left on the initial structure to be given. Any error in HSE06's gap passes into these energies. Stiff modes rule the phonons' mean energy, so a Huang–Rhys factor made from it would be a lower bound. The electron is taken from its band's edge, though by this method it first traps itself in this crystal, by 0.98 eV, which would lower the zero-phonon line by as much. In our tests in GaN, this method's emission peaks were 0.15 to 0.9 eV too low.", "At a charge of +1, but for the move of the valence-band top to HSE06's, holes are bound hardly more deeply than in the perfect crystal, if at all, and may lie on the host. So that charge isn't counted. Whether a charge more positive than 0 is stable isn't known, since that turns on an energy that this method can't give.", "These numbers aren't settled, and are only for information. With the Fermi level at the valence-band top, the formation energy came out at 1.95 eV at a charge of +1. Counted from the valence-band top, the runs put the level (+1/0) at 0.42 eV.", "N₂ and O₂ are taken as no richer than at 1000 K and 1 bar, and all else is at 0 K. With the Fermi level less than 1.96 eV below the conduction-band bottom its energy is below zero, so it would form until it had pushed the Fermi level back.", "Only the nearest neighbours are listed, so longer bonds may be left out. HSE06 often makes so wide a gap too narrow, by a few tenths of an eV or, in the widest, by over 2 eV, so levels may lie further from one edge or both than is given, and one just inside the true gap may be missed. The edges' error also passes into the formation energies of charged states, and of those with a shallow or localised carrier."]}, "run_times": {"this_property": ["Our DFT code, r²SCAN single point (32 atoms, 24 k-points): 22 s on 4 vCPUs (AMD EPYC).", "Our DFT code, HSE06 single point with band energies (32 atoms, 12 k-points, bands at 3 k-points): 1.8 min on 16 vCPUs (AMD EPYC).", "Our DFT code, r²SCAN single point with band energies (32 atoms, 48 k-points, bands at 4 k-points): 25 s on 16 vCPUs (AMD EPYC).", "Our DFT code, r²SCAN DFPT Γ-point phonons, permittivity and Born charges with their ground state (32 atoms, 24 k-points, further k-points of its own for the field's response): 81 s on 16 vCPUs (AMD EPYC).", "pydefect, finite-size charge corrections, 12 runs: 2 s each on 4 vCPUs (Intel Xeon), summing to 24 s.", "Our DFT code, r²SCAN single point, 4 runs (96 atoms, 1 k-point): from 44 s to 1.7 min (spin-polarised) on 4 vCPUs (Intel Xeon), summing to 4.8 min.", "Its runs, timed or not, include those on the perfect crystal, and any on an element, but not those behind its hull of competing phases."]}}